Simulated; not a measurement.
{"kind": "a ferroelectric domain wall's energy and its barrier to moving", "material": "ZrO₂", "phase": "the polar orthorhombic phase (Pca2₁), with its long axis a, its polar and spacer layers of oxygen stacked along b, and its polar axis c. Its non-polar parent is taken as the cubic fluorite", "condition": "a bulk crystal strained across its polar axis, by −2% in both directions, with c relaxed, as in a film", "wall": "180° wall on (010), with the tetragonal pattern kept and the polar layers shifted by half a cell", "domains": "B is A under the operation (a,−b,−c) about a cation's site of the cubic fluorite. The tetragonal pattern is the oxygen columns' alternating shift along a.", "route": "As the wall moves, each oxygen stays within its own tetrahedron of cations.", "method": "Plane-wave PAW DFT at 0 K, with no applied field and no zero-point energy, in our DFT code, whose builds are named with the runs below. The main method is r²SCAN+rVV10, on whose forces the structures were relaxed. The periodic cell has 132 sites and two walls, and is 55 Å long. Its first two vectors are the single domain's, and its third was free, under that domain's own stress, so that the energies are enthalpies. The two domains were joined at a plane and relaxed, from 1 start. The learned potential PET-MAD then relaxed 15 shaken or shifted copies of one wall, and DFT tried 2 of the other forms that it found. The step is a climbing elastic band of 7 images, on which one wall moves by 4.96 Å to its next like place, everywhere at once. PET-MAD relaxed 6 starting paths, and DFT 1 of them, with steps that the potential proposed. For those starts and steps, a rough term for long-range electric fields was added to the potential. All that was done again in r²SCAN and PBEsol, each from its own relaxed crystal. The values in LDA and HSE06 are single points on the main method's structures, stretched to each one's own lattice, which tend to agree better than separate relaxations would. Our DFT code's energies are on a 4×4×1 k-mesh through Γ, where the relaxations had it shifted, at a cutoff of 540 eV (510 in HSE06). Its search for lower electronic states was on for each of those points, which were closed shells, without spin. A real wall moves far more easily, by small nuclei and with the help of heat.", "numerical_checks": "In a few early wurtzites and PbTiO₃, VASP's wall energies and barriers on the same structures lay within 3% of these. In 19 walls a search three times as wide changed no energy by over 0.1%, and lowered no barrier by over 3.4 mJ/m² (7%). In short cells of 17 wurtzites and PbTiO₃ the RPA's wall energies lay 3 to 14% over r²SCAN's, and its barriers within 9%. In AgI, CuI and CuBr its energies were 25 to 290% higher, and its barriers up to 41%. In nine fluorites its energies lay within 3%, but for the Pbca wall's, which were about 10 mJ/m² (35 to 71%) lower, and its barriers were up to 54% higher. In longer cells GaN's values moved by under 1%, and the energy and barrier of PbTiO₃'s 90° wall by 1.5 and 11%.", "series": ["The 180° wall on (010), with the tetragonal pattern kept and the polar layers shifted by half a cell, moving so that each oxygen stays within its own tetrahedron of cations, in bulk ZrO₂ that is strained across its polar axis, changing the biaxial strain"], "lab_check": "No measured wall energy, barrier or binding energy was found for HfO₂ or ZrO₂, so these values are unchecked. Of the first twelve 180° walls calculated in Hf₀.₅Zr₀.₅O₂, the main method's lowest is the one that is locally Pbca, which is the one that has been imaged (PMC8814215). That is a weak test, since earlier calculations agree. A preprint's line scans find more La at two of HfO₂'s walls than in the domains (arXiv:2603.15041), and our mark, set beforehand, was that La paired with a vacancy binds by over 0.05 eV at more than half of the walls. It does so at four of the six that were calculated, one of them by only 0.07 eV, and the other two give no binding, since the vacancy hops. That too is weak, as it tests only a sign, and our rule for telling a hop was settled after those runs.", "wall_energy_mJ_per_m2": {"r²SCAN+rVV10": 315.5, "r²SCAN": 301.1, "PBEsol": 291.8, "LDA": 287.5, "HSE06": 288.7}, "barrier_to_one_step_mJ_per_m2": {"r²SCAN+rVV10": 29.4, "r²SCAN": 35.0, "PBEsol": 28.1, "LDA": 12.0, "HSE06": 31.2}, "agreement": "The methods agree on the sign of the wall's energy, and span 9% of the largest value. The methods agree on the sign of the barrier, and span 66% of the largest value.", "frame": "The wall lies in the xy plane, with the domain A above it and B below, and a step moves it upwards, so that B grows. From the non-polar parent, A's cations are shifted against its anions towards +x, and B's towards −x, and at a 90° wall both towards +z as well. A row is a line of atoms along x.", "in_r²SCAN+rVV10": {"single_domain": {"lattice_Å": {"a": 5.166, "b": 4.959, "c": 5.152}, "tensile_stress_GPa": {"a": -10.2, "b": -9.5, "c": 0.0}, "change_of_polarisation_as_the_wall_passes_by_Berry_phases_µC_per_cm2": 121.3}, "expansion_across_the_wall_pm": 9, "offset_of_A's_cation_lattice_from_B's_along_x_and_y_pm": [1, 0], "rows_across_the_wall": {"columns": "element, height above the wall (Å), shift along x (Å) from the middle of its four cations in the cubic parent", "rows": ["O -8.7 0.588", "O -8.7 0.595", "O -6.2 0.014", "O -6.2 0.011", "O -3.7 0.443", "O -3.7 0.522", "O -1.2 0.070", "O -1.2 -0.044", "O 1.2 -0.070", "O 1.2 0.044", "O 3.7 -0.442", "O 3.7 -0.522", "O 6.2 -0.014", "O 6.2 -0.011", "O 8.7 -0.589", "O 8.7 -0.598"]}, "bonds_and_charges": {"about": "An ion's neighbours are the counter-ions within 1.27 times the mean of its three shortest bonds.", "in_a_domain": {"Zr": {"ions_by_number_of_neighbours": {"7": 4}, "shortest_mean_longest_bond_Å": [2.017, 2.143, 2.223], "least_and_most_Bader_charge": [2.69, 2.69]}, "O": {"least_and_most_Bader_charge": [-1.35, -1.34]}}, "within_2.9_Å_of_the_wall": {"Zr": {"ions_by_number_of_neighbours": {"7": 4, "8": 2}, "shortest_mean_longest_bond_Å": [2.02, 2.176, 2.371], "least_and_most_Bader_charge": [2.69, 2.69]}, "O": {"least_and_most_Bader_charge": [-1.36, -1.34]}}, "the_same_at_the_top_of_the_step": {"O": {"least_and_most_Bader_charge": [-1.36, -1.33]}, "Zr": {"ions_by_number_of_neighbours": {"8": 4}, "shortest_mean_longest_bond_Å": [2.06, 2.221, 2.595], "least_and_most_Bader_charge": [2.69, 2.7]}}}, "step": {"wall's_area_in_the_cell_Å2": 26.6, "images'_energies_meV": [0, 24, 49, 43, 30, 43, 49, 24, 0], "share_of_the_step's_dipole_by_formal_charges": [0.0, 0.13, 0.27, 0.38, 0.5, 0.62, 0.73, 0.88, 1.0], "furthest_move": "O, by 0.76 Å", "order": "The cell's 4 moving rows go one after another.", "field_that_would_tilt_every_image_below_the_start_to_first_order_MV_per_cm": 1.9}}, "in_r²SCAN": {"lattice_Å": {"a": 5.18, "b": 4.97, "c": 5.164}, "tensile_stress_GPa": {"a": -9.8, "b": -9.5, "c": 0.0}, "change_of_polarisation_as_the_wall_passes_by_Berry_phases_µC_per_cm2": 118.0}, "in_PBEsol": {"lattice_Å": {"a": 5.151, "b": 4.949, "c": 5.142}, "tensile_stress_GPa": {"a": -9.8, "b": -9.2, "c": 0.0}, "change_of_polarisation_as_the_wall_passes_by_Berry_phases_µC_per_cm2": 122.0}, "band_edges": {"about": "On the k-mesh, with the potentials lined up in the middles of the domains.", "r²SCAN+rVV10": {"gap_of_a_single_domain_eV": 4.382, "gap_of_the_cell_with_walls_eV": 4.33, "shifts_of_its_valence_and_conduction_edges_eV": [0.07, 0.02]}, "HSE06": {"gap_of_a_single_domain_eV": 5.51, "gap_of_the_cell_with_walls_eV": 5.45, "shifts_of_its_valence_and_conduction_edges_eV": [0.08, 0.02]}}, "structure_in_r²SCAN+rVV10": {"about": "The atoms within 5.5 Å of the plane where the domains were joined, in Å.", "cell": [[5.152, 0.0, 0.0], [0.0, 5.166, 0.0], [0.003, -0.002, 54.731]], "atoms": ["Zr -0.011 0.149 -5.073", "Zr 2.565 2.434 -5.072", "O 1.758 0.745 -4.029", "O 4.334 1.838 -4.028", "O 1.837 3.312 -3.433", "O 4.413 4.438 -3.433", "Zr 0.065 2.694 -2.426", "Zr 2.641 -0.110 -2.425", "O 1.389 1.448 -1.302", "O 3.965 1.135 -1.301", "O 1.275 4.096 -1.184", "O 3.851 3.654 -1.184", "Zr -0.003 0.046 0.009", "Zr 2.574 2.537 0.008", "O 1.181 1.135 1.318", "O 3.758 1.447 1.317", "O 1.296 3.653 1.200", "O 3.872 4.095 1.200", "Zr -0.070 2.693 2.442", "Zr 2.506 -0.111 2.442", "O 0.814 1.837 4.044", "O 3.390 0.745 4.044", "O 0.734 4.437 3.449", "O 3.310 3.311 3.449", "Zr 0.006 0.149 5.089", "Zr 2.582 2.433 5.089"]}, "run_times": ["r²SCAN+rVV10 relaxation of the unit cell in our DFT code, with starts or steps proposed by the learned potential PET-MAD, and its Berry phases, 2 runs (12 atoms): 42 to 45 s each on 8 vCPUs (AMD EPYC).", "r²SCAN+rVV10 relaxations and elastic bands of a clean wall in our DFT code, with starts or steps proposed by the learned potential PET-MAD and a rough term for long-range fields (132 atoms): 3,441 s on 16 vCPUs (AMD EPYC).", "r²SCAN+rVV10 single points in our DFT code, with a search for lower electronic states (132 atoms): 621 s on 16 vCPUs (AMD EPYC).", "LDA relaxation of the unit cell in our DFT code, with starts or steps proposed by the learned potential PET-MAD, and its Berry phases, 2 runs (12 atoms): 42 to 87 s each on 8 vCPUs (AMD EPYC).", "LDA single points in our DFT code, with a search for lower electronic states (132 atoms): 140 s on 16 vCPUs (AMD EPYC).", "HSE06 relaxation of the unit cell in our DFT code, with starts or steps proposed by the learned potential PET-MAD, 2 runs (12 atoms): 51 to 79 s each on 8 vCPUs (AMD EPYC).", "HSE06 single points in our DFT code, with a search for lower electronic states (132 atoms): 95 s on one H200.", "r²SCAN relaxation of the unit cell in our DFT code, with starts or steps proposed by the learned potential PET-MAD, and its Berry phases, 2 runs (12 atoms): 49 to 94 s each on 8 vCPUs (AMD EPYC).", "r²SCAN relaxations and elastic bands of a clean wall in our DFT code, with starts or steps proposed by the learned potential PET-MAD and a rough term for long-range fields (132 atoms): 2,925 s on 16 vCPUs (AMD EPYC).", "r²SCAN single points in our DFT code, with a search for lower electronic states (132 atoms): 630 s on 16 vCPUs (AMD EPYC).", "PBEsol relaxation of the unit cell in our DFT code, with starts or steps proposed by the learned potential PET-MAD, and its Berry phases, 2 runs (12 atoms): 51 to 74 s each on 8 vCPUs (AMD EPYC).", "PBEsol relaxations and elastic bands of a clean wall in our DFT code, with starts or steps proposed by the learned potential PET-MAD and a rough term for long-range fields (132 atoms): 2,927 s on 16 vCPUs (AMD EPYC).", "PBEsol single points in our DFT code, with a search for lower electronic states (132 atoms): 315 s on 16 vCPUs (AMD EPYC)."]}